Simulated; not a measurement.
{"formula": "Ni3P", "space_group": "I-4", "property": "relaxed structure and ground state", "method": {"name": "rVV10", "program": "VASP 6.6.1", "in_general": "The crystal is relaxed with density functional theory in VASP, a plane-wave PAW code, using rVV10, a nonlocal van der Waals functional, with spin. DFT starts from a learned potential's guess (PET-MAD or PET-OMat) where that lies near the starting structure, and from the starting structure too where the guess goes far. A few collinear magnetic orders are tried wherever a moment survives, and the relaxation keeps the starting symmetry unless such an order lowers it. All this is at 0 K, for perfectly ordered crystals, without zero-point energy, spin–orbit coupling or a Hubbard U. VASP gives the energies, forces and stresses, and our own optimiser moves the atoms and the cell, with the stress corrected for the finite cutoff."}, "values": {"volume_Å3_per_atom": 11.19, "density_g_per_cm3": 7.68, "formation_energy_eV_per_atom": -0.352, "band_gap_eV": 0.0, "magnetic_order": "none"}, "structure": {"cell": {"a": 9.015, "c": 4.406}, "sites": [["Ni", "8g", 0.0326, 0.1348, 0.2262], ["Ni", "8g", 0.0771, 0.6116, 0.0097], ["Ni", "8g", 0.1681, 0.7203, 0.4959], ["P", "8g", 0.0483, 0.2148, 0.7308]], "relaxed_in": "rVV10", "starting_structure": "a measured one from the Crystallography Open Database", "before_relaxation": {"space_group": "I-4", "cell": {"a": 8.95, "c": 4.385}, "sites": [["Ni", "8g", 0.031, 0.1349, 0.222], ["Ni", "8g", 0.0783, 0.6132, 0.002], ["Ni", "8g", 0.1677, 0.7201, 0.5], ["P", "8g", 0.0458, 0.2131, 0.73]]}}, "measured": ["Measured at an unlisted temperature: a = 8.950 Å and c = 4.385 Å (Skála and Drábek, Mineralogical Magazine, 2003; COD 9011823). The relaxed volume is 1.9% larger. In the measured cell, the relaxed fractional coordinates put every atom within 0.04 Å of its measured place."], "notes_on_the_results": {"notes": ["Relaxed Ni₃P: space group I-4, 16 atoms in the primitive cell, 11.19 Å³ per atom, 7.68 g/cm³", "Neighbours: Ni1 has 4 P (1 at 2.30, 2 at 2.34 and 1 at 2.37 Å) and 10 Ni at 2.50 to 2.99 Å. Ni2 has 2 P at 2.23 and 2.29 Å and 12 Ni at 2.44 to 2.93 Å. Ni3 has 3 P (1 at 2.23, 1 at 2.28 and 1 at 2.35 Å) and 10 Ni at 2.49 to 2.83 Å. P has 9 Ni at 2.23 to 2.37 Å.", "Formation energy: −0.352 eV per atom, from ferromagnetic fcc Ni (space group Fm-3m) and black P (space group Cmce; measured enthalpies start from red P or else from white P, which lies higher).", "Magnetism: no moments. No lower state came from starting with parallel or opposed spins.", "Band gap (rVV10): none, so it is a metal. The density of states at the Fermi level, averaged over about 0.1 eV, is 0.60 per eV per atom."]}, "run_times": {"this_calculation": ["VASP, rVV10 single point, 12 runs: from 57 s (16 atoms, 24 k-points, spin-polarised, light settings) to 29 min (32 atoms, 96 k-points, spin-polarised, light settings) on 32 vCPUs, summing to 81 min.", "The learned potential PET-OMat, finite-difference Hessian to precondition DFT's relaxation (16 atoms): 9 s on 4 vCPUs (AMD EPYC).", "VASP, rVV10 relaxation (16 atoms, 160 k-points, 3 steps): 5.2 min on 32 vCPUs (Intel Xeon).", "VASP, rVV10 single point with band energies (16 atoms, 320 k-points, bands at 101 k-points): 8.0 min on 32 vCPUs (AMD EPYC).", "Together these used 50 vCPU-hours."]}}